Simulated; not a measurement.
{"formula": "TaFe4Pt", "space_group": "F-43m", "property": "plasma frequency and Fermi velocity", "method": {"name": "r²SCAN", "program": "The DFT code and BoltzTraP2 26.3.1", "known_error": "In our tests on 28 metals, its plasma frequencies missed the measured ones by 13% in the median and were mostly too high, most of all in the magnets Fe and FeSn, at 1.7 and 2.6 times the measured."}, "notes": ["BoltzTraP2 interpolated the bands from 104 irreducible k-points. The sums over the Fermi surface are at 300 K, without spin–orbit coupling. The plasma frequency is Drude's, unscreened. All electrons are taken to have one mean free path λ, which isn't calculated. Correlations that make electrons heavier are left out.", "These are the figures of the magnetic order that is given, and can change much with that order.", "The remaining notes are on the crystal's structure and ground state.", "r²SCAN puts the magnetic metals Cr, Fe and Co too low in energy beside many of their compounds, so one that has been made can seem unstable, most of all where that element is among its competing phases.", "r²SCAN can give a metal moments that are too large, or that the real one lacks, and can choose the wrong order."], "structure": {"cell": {"a": 6.785}, "sites": [["Ta", "4a", 0, 0, 0], ["Fe", "16e", 0.6259, 0.6259, 0.6259], ["Pt", "4c", 0.25, 0.25, 0.25]], "relaxed_in": "r²SCAN", "starting_structure": "a calculated one from the Alexandria database"}, "values": {"plasma_frequency_eV": 2.99, "rms_fermi_velocity_1e5_m_per_s": 3.92, "resistivity_times_mean_free_path_1e-16_ohm_m2": 23.1, "spin_polarisation_of_current_percent": 57}, "ground_state": {"method": "r²SCAN", "program": "dft", "energy_above_hull_meV_per_atom": 28, "magnetic_order": "ferrimagnetic"}, "notes_on_the_results": {"notes": ["The mean plasma frequency is 2.65 eV for the majority spin and 1.38 eV for the minority spin, which add in squares. In these sums the two spins have 0.19 and 0.10 states per eV and atom, with root-mean-square velocities of 4.26 and 3.13 × 10⁵ m/s. With one relaxation time, the current's spin polarisation is 57%, in favour of the majority spin."]}, "run_times": {"this_property": ["r²SCAN single point with band energies, 2 runs (6 atoms, 11×11×11 k-mesh, spin-polarised): 22 s (bands at 45 k-points) and 28 s (bands at 104 k-points) on 4 vCPUs (AMD EPYC).", "r²SCAN single point with band energies (6 atoms, 11×11×11 k-mesh, bands at 320 k-points, spin-polarised): 19 s on 16 vCPUs (AMD EPYC).", "BoltzTraP2, band interpolation and Boltzmann transport, 2 runs (6 atoms): 9 s (12 bands, 45 irreducible k-points) and 9 s (13 bands, 104 irreducible k-points) on 4 vCPUs (Intel Xeon).", "Together these used 9.6 vCPU-minutes."]}}